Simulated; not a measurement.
{"formula": "BaSi2", "space_group": "P-3m1", "property": "relaxed structure and formation energy", "method": {"name": "r²SCAN", "program": "dft", "known_error": "On alloys and other crystals with few anions or none in our tests, it missed measured formation enthalpies by 0.05 eV per atom and volumes by 1.5% on average. Its competing phases and elements may have used one too. Put on one zero, their energies agreed within 0.13 meV per atom in nine of ten, but about one magnetic run in fifty ended in another state."}, "notes": ["A learned potential took the relaxation's first steps, and DFT finished it. No distortion of lower symmetry was looked for, except any that an order of spins or orbitals brings, so the crystal may be unstable against one.", "The hull is built from a list of measured and predicted phases of these elements, in the same method. Most of those were relaxed by a learned potential and then loosely by DFT, which in a few left the potential's cell as it was.", "The states at the Fermi level are averaged over about 0.1 eV.", "The measured crystal that matches it was made under high pressure, and may be only metastable at normal pressure.", "The formation energy is relative to bcc Ba and diamond Si.", "A real form can lie above another if it is made at high pressure or temperature. DFT can also misrank two forms, as r²SCAN puts rutile above anatase, and hcp Co above bcc."], "values": {"formation_energy_eV_per_atom": -0.425, "energy_above_hull_meV_per_atom": 31, "cohesive_energy_eV_per_atom": 4.22, "band_gap_eV": 0.0, "states_at_fermi_level_per_eV_per_atom": 0.28, "unenhanced_sommerfeld_coefficient_mJ_per_K2_per_mol_of_atoms": 0.65, "density_g_per_cm3": 4.2, "volume_Å3_per_atom": 25.52, "magnetic_order": "none", "dimensions_of_bonding": 3, "is_polar": false, "nearest_neighbours_Å": {"Si–Si": 2.44, "Ba–Si": 3.31}, "neighbours": {"Ba": "6 Si at 3.31 Å and 6 Ba at 4.06 Å [6 more Si at 3.83 Å]", "Si": "3 Si at 2.44 Å and 3 Ba at 3.31 Å [3 more Ba at 3.83 Å]"}, "lowest_mixture_of_other_formulas": [{"formula": "Ba3Si5", "space_group": "Cmcm", "share_of_atoms": 0.889, "formation_energy_eV_per_atom": -0.479, "structure_is_by_analogy": true}, {"formula": "Si", "share_of_atoms": 0.111}], "energy_above_that_mixture_meV_per_atom": 1}, "measured": ["Measured at an unlisted temperature: a = 4.047 Å and c = 5.330 Å (Angewandte Chemie (German Edition) 89, 673, 1977; COD 1527353). That crystal was made under high pressure. The relaxed volume is 1.3% larger. In the measured cell, the relaxed fractional coordinates put every atom within 0.03 Å of its measured place.", "The measured superconducting critical temperature is 6.8 K, at the onset, from the electrical resistivity (Imai and Hirano, 1996).", "Measured on BaSi2 (Pnma): band gap 1.3 eV.", "Measured on BaSi2 (orthorhombic BaSi2 type, Pnma): band gap 1.3 eV (300 K, indirect).", "Measured on BaSi2 (phase not stated): band gap 1.3 eV (indirect, approximate).", "Measured: density 4.26 g/cm³ (high-pressure form, EuGe2 type).", "Measured on BaSi2 (Pnma): formation enthalpy -140 kJ/mol (powder, Knudsen effusion vapour pressures).", "Measured on BaSi2 (Pnma): formation enthalpy -0.484 eV/atom (powder, Knudsen effusion vapour pressures).", "Measured: volume 25.20 Å³/atom (diffraction)."], "structure": {"cell": {"a": 4.058, "c": 5.37}, "sites": [["Ba", "1a", 0, 0, 0], ["Si", "2d", "1/3", "2/3", 0.4365]], "relaxed_in": "r²SCAN", "before_relaxation": {"source": "a measured one from the Crystallography Open Database", "space_group": "P-3m1", "cell": {"a": 4.047, "c": 5.33}, "sites": [["Ba", "1a", 0, 0, 0], ["Si", "2d", "1/3", "2/3", 0.432]]}}, "notes_on_the_results": {"notes": ["The crystal lies 31 meV per atom above another structure of this formula, one from the Materials Project in space group Pnma. That structure has a formation energy of −0.456 eV per atom and 29.5 Å³ per atom, and is listed with 24 atoms in its primitive cell. On its own mesh of k-points, that structure's gap is 1.1 eV in r²SCAN. The Materials Project or the COD lists a sample in that space group.", "The relaxed crystal is itself among the listed phases, one from the Materials Project, and the Materials Project or the COD lists a sample in its space group.", "No moments survive from a start with parallel spins.", "Its electrons could fill whole bands, but these overlap the next by at least 1.17 eV."]}, "run_times": {"relaxation_and_ground_state": ["r²SCAN single point, 3 runs (3 atoms): from 5 s (525 k-points, light settings) to 7 s (525 k-points, spin-polarised, light settings) on 4 vCPUs (AMD EPYC), summing to 19 s.", "r²SCAN relaxation (3 atoms, 486 k-points, 6 steps): 10 s on 4 vCPUs (AMD EPYC).", "r²SCAN relaxation (3 atoms, 3,328 k-points, 6 steps): 8 s on 16 vCPUs (AMD EPYC).", "r²SCAN single point with band energies (3 atoms, 800 k-points, bands at 325 k-points): 15 s on 4 vCPUs (AMD EPYC).", "Together these used 5.1 vCPU-minutes."]}}